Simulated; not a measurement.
{"formula": "WMoSe2S2", "space_group": "P-3m1", "property": "refractive index and optical absorption", "method": {"name": "r²SCAN+rVV10 by independent particles, moved to HSE06's gap, without excitons, local fields, phonons or spin–orbit coupling", "program": "dft", "known_error": "In our tests on 54 crystals with direct gaps over 1.2 eV, it missed the refractive index measured below the gap by 3% on average, while Abbe numbers were about a quarter too high, and absorption near the edge was often only half the measured."}, "notes": ["Local fields would lower the index and the absorption most for light polarised perpendicular to its layers. In our tests on four layered semiconductors, that index less the one within the layers was 0.2 to 0.6 too high, so a large birefringence may be half the real one, and a small one many times too small or of the wrong sign. If p, d or f levels of W form a band edge, spin–orbit coupling mixes them, which can brighten a weak or forbidden transition, though not one that parity forbids, and can shrink the spread between polarisations.", "The onsets share the error of HSE06's gap. In our tests on 150 semiconductors to which it gave 1 to 4 eV, HSE06 missed the measured gap by 0.3 eV on average, and was up to about 1 eV too narrow in ionic ones."], "caution": "Some of these results are doubtful; see the notes after them.", "values": {"refractive_index_at_long_wavelengths": 3.46, "electronic_permittivity": 12.1, "refractive_index_at_589_nm": 4.41, "refractive_index_at_589_nm_by_polarisation": {"across c": 4.99, "along c": 3.24}, "birefringence_at_long_wavelengths": 0.739, "birefringence_at_589_nm": 1.755, "abbe_number": null, "onset_of_direct_absorption_at_1_per_μm_eV": 1.97, "onset_above_band_gap_eV": 0.73, "onset_of_direct_absorption_at_10_per_μm_eV": 2.16, "direct_absorption_at_589_nm_per_μm": 8.5, "efficiency_of_an_ideal_solar_cell_0.5_μm_thick_by_direct_absorption_percent": 13.7}, "structure": {"cell": {"a": 3.232, "c": 25.626}, "sites": [["W", "2d", "1/3", "2/3", 0.1209], ["Mo", "2d", "1/3", "2/3", 0.6291], ["Se", "2d", "1/3", "2/3", 0.3052], ["Se", "2d", "1/3", "2/3", 0.4366], ["S", "2d", "1/3", "2/3", 0.8189], ["S", "2d", "1/3", "2/3", 0.9393]], "relaxed_in": "r²SCAN+rVV10", "starting_structure": "a calculated one from the Alexandria database"}, "ground_state": {"method": "r²SCAN+rVV10", "program": "dft", "energy_above_hull_meV_per_atom": 13, "magnetic_order": "none"}, "notes_on_the_results": {"notes": ["Every transition is moved up by 0.30 eV, which makes the least direct gap 1.43 eV, as in HSE06. The band gap in HSE06 is 1.25 eV, and without phonons nothing is absorbed between the two.", "The transition across r²SCAN+rVV10's least direct gap, at K, is weak: its Kane energy 2|p|²/m is 0.02 eV, as a mean over polarisations (0.03 across c and 0.00 along c). That is summed over the 2 transitions within about 0.03 eV of the lowest. The first transition at that point whose mean Kane energy is 1 eV or more lies 0.55 eV higher.", "Direct absorption that is under 1 per μm, but can still matter in a thick piece, begins at the least direct gap of 1.43 eV.", "Some polarisation reaches 1 per μm at 1.97 eV, and at 2.53 eV all of them do, a spread of 0.56 eV. By axis, it is first reached at 1.97 eV across c and 2.53 eV along c.", "Up to 8 eV, the mean ε₂, smoothed, has peaks of 16 at 3.5 eV and 13 at 5.7 eV.", "Light of 589 nm lies above the direct gap, so the index there is the real part of a complex one, which we haven't tested and which can change fast with the wavelength. The mean index rises by 0.2707 from 656 to 486 nm, for an Abbe number of 12.6, which doesn't count, since the crystal absorbs at or near those wavelengths.", "The mean indices, the absorption, its onsets and the efficiency are from n and k averaged over the three principal polarisations, whose permittivities are the eigenvalues of the complex tensor. The electronic permittivity is the mean of those eigenvalues in the static limit, and so needn't be the mean index squared. At 589 nm the three polarisations have indices of 3.24, 4.99 and 4.99, and coefficients 4πk/λ of 0.03, 13 and 13 per μm. Where the polarisations differ much, a real film or powder can be far from their mean, depending on its grains' size and orientation.", "Sunlight (AM1.5G) offers 37.7 mA/cm² above the band gap of 1.25 eV, of which a film 500 nm thick on a mirror, with no reflection at its front, absorbs 16.0 by direct transitions. With only the radiative loss of a perfect absorber with that gap, a film's efficiency would be 13.7%.", "Spin–orbit coupling, which is left out, narrows the least direct gap by 0.10 eV, and may move the onsets by as much.", "The remaining notes are on the crystal's structure and ground state.", "The crystal's relaxation began in space group P3m1 with 12 atoms in the primitive cell, and ended within 0.03 Å of the higher symmetry of space group P-3m1.", "At its size, the gap in r²SCAN+rVV10 is typically 20 to 40% too narrow, by our tests, and can be under half the real one."]}, "run_times": {"this_property": ["HSE06 single point with band energies (12 atoms, 144 k-points, bands at 4 k-points): 71 s on 16 vCPUs (AMD EPYC).", "HSE06 single point (12 atoms, 144 k-points): 2.0 min on 16 vCPUs (AMD EPYC).", "r²SCAN+rVV10 single point with independent-particle optics, 2 runs (12 atoms, 144 k-points): 44 s (1 k-point for the optics, 38 empty bands) and 8.0 min (66 empty bands) on 4 vCPUs (AMD EPYC).", "Together these used 86 vCPU-minutes."]}}